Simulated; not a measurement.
{"formula": "C18H12Br5Fe2N6S6", "space_group": "R3", "property": "magnetic ground state among collinear orders", "method": {"name": "r²SCAN+rVV10", "program": "dft", "known_error": "On insulators without a U in our tests, it told rightly whether a magnet has a net moment or is an antiferromagnet in 124 of 135, missed measured ordered moments by 0.4 μB on average, and gave an order to 9 of 22 that really have none. Its competing phases and elements may have used any of our builds. Put on one zero, their energies agreed within 0.13 meV per atom in nine of ten, but about one magnetic run in fifty ended in another state."}, "notes": ["The moments are spins alone, and a site's is that within a sphere whose radius is about 0.4 of its atom's shortest bond.", "A label such as Fe1 counts that element's sites, in the structure's order.", "Without a U, the gap in r²SCAN+rVV10 of a compound with moments on an open d shell can be several times too narrow."], "caution": "Some of these results are doubtful; see the notes after them.", "structure": {"cell": {"a": 11.999, "c": 17.601}, "sites": [["Fe", "3a", 0, 0, 0.0009], ["Fe", "3a", 0, 0, 0.3571], ["C", "9b", 0.0038, 0.1733, 0.4819], ["C", "9b", 0.0446, 0.7085, 0.2706], ["C", "9b", 0.055, 0.8045, 0.3171], ["C", "9b", 0.066, 0.5402, 0.0527], ["C", "9b", 0.1702, 0.3745, 0.4276], ["C", "9b", 0.195, 0.1126, 0.232], ["N", "9b", 0.0449, 0.1531, 0.4171], ["N", "9b", 0.1417, 0.1233, 0.2948], ["H", "9b", 0.0145, 0.7728, 0.6104], ["H", "9b", 0.165, 0.0671, 0.5174], ["H", "9b", 0.1665, 0.0228, 0.2032], ["H", "9b", 0.1929, 0.098, 0.7474], ["S", "9b", 0.0019, 0.4146, 0.1751], ["S", "9b", 0.0779, 0.7243, 0.864], ["Br", "3a", 0, 0, 0.6458], ["Br", "3a", 0, 0, 0.8677], ["Br", "9b", 0.0399, 0.2021, 0.0426]], "relaxed_in": "r²SCAN+rVV10", "starting_structure": "a measured one from the Crystallography Open Database"}, "values": {"magnetic_order": "ferromagnetic", "kind_of_order_is_decided_in_this_method": false, "net_moment_μB_per_formula_unit": 5.0, "magnetisation_T": 0.08, "site_moments_μB": {"Fe1": 3.77, "Br2": 0.15, "Br3": 0.15}}, "ground_state": {"method": "r²SCAN+rVV10", "program": "dft", "energy_above_hull_meV_per_atom": 238}, "notes_on_the_results": {"notes": ["The magnetic order is undecided, since the lowest states are too close to rank with confidence. One of them has opposed spins and no net moment, and the values are for another. The spins lie 9.1 Å or more apart and hardly couple, so they would be paramagnetic at all but the lowest temperatures.", "This is the lowest state found from five collinear starts. With the full k-points, and relaxed only where that promised a gain, the best other state, in which the share of Fe1–Fe1 pairs that are opposed is all at 9.08 Å, lies within 0.1 meV per magnetic atom of it. The atoms that count as magnetic here are half of the Fe.", "Holding a net 1 μB per Fe in place of 5 costs 2.4 eV with no atom moved, so that wasn't relaxed."]}}